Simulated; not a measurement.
{"formula": "GeS2", "space_group": "P2_1/c", "property": "Seebeck coefficient against doping and temperature", "of": {"carriers": "holes"}, "method": {"name": "Boltzmann equation at a constant relaxation time, on r²SCAN's bands with spin–orbit coupling and without rVV10", "program": "The DFT code and BoltzTraP2 26.3.1", "known_error": "In our only tests with gaps over 1 eV in r²SCAN, on three oxides and TiCoSb, whose gaps reach 2.2 eV, it fell short of all 14 measured coefficients, typically by a third. Our checks add no k-points between the lines that a note describes, so a value can occasionally be off by several times what they show, above all where many bands cross near an edge, as in a supercell."}, "notes": ["Each mass is that of one parabolic band with as many holes and the same conductivity or Seebeck coefficient.", "The values without an axis are for grains of all orientations side by side. In so low a symmetry the axes are the conductivity's principal ones, which are found anew at each doping and temperature.", "While one sign of carrier conducts, the coefficient depends on how the relaxation time changes with energy, and not on its length. The second set of values has scattering in proportion to the density of states, which in doped crystals missed measurements by more, nearly always falling short, and sometimes had the wrong sign.", "The highest power factor is sought among the dopings of 10¹⁷ to 10²¹ per cm³ that give the coefficient the carriers' own sign, and leave the Fermi level within 0.5 eV of the gap.", "Doping only moves the Fermi level in the static crystal's bands, which is crude at 10²¹ per cm³. Phonon drag and polarons are left out, and whether the crystal can be so doped or so heated isn't calculated.", "The remaining notes are on the crystal's structure and ground state.", "A real form can lie above another if it is made at high pressure or temperature. DFT can also misrank two forms, as r²SCAN puts rutile above anatase, and hcp Co above bcc.", "The gap in r²SCAN+rVV10 is typically 20 to 30% too narrow, by our tests."], "caution": "The crystal's structure or ground state is in some doubt; see the notes after the results.", "values": {"net_doping_per_cm3": [1e+18, 1e+19, 1e+20, 1e+21], "seebeck_coefficient_microvolt_per_K": {"300 K": [662, 464, 267, 83], "600 K": [726, 528, 329, 133], "900 K": [761, 563, 364, 166]}, "seebeck_coefficient_with_scattering_by_density_of_states_microvolt_per_K": {"300 K": [623, 425, 229, 44], "600 K": [692, 494, 295, 98], "900 K": [732, 534, 336, 137]}, "seebeck_coefficient_by_axis_microvolt_per_K": {"best conducting": {"300 K": [650, 452, 254, 65], "600 K": [712, 514, 315, 118], "900 K": [748, 550, 352, 153]}, "second": {"300 K": [null, null, null, null], "600 K": [null, null, null, null], "900 K": [null, null, null, null]}, "third": {"300 K": [692, 494, 298, 123], "600 K": [764, 565, 367, 172], "900 K": [798, 599, 401, 203]}}, "conductivity_over_relaxation_time_1e18_per_ohm_m_s": {"300 K": [0.0094, 0.093, 0.9, 6.5], "600 K": [0.0054, 0.053, 0.52, null], "900 K": [null, null, null, null]}, "conductivity_over_relaxation_time_by_axis_1e18_per_ohm_m_s": {"best conducting": {"300 K": [0.02, 0.2, 1.9, 12], "600 K": [0.01, 0.1, 0.98, 7.3], "900 K": [0.0061, 0.061, 0.6, 4.8]}, "second": {"300 K": [null, null, null, null], "600 K": [null, null, null, null], "900 K": [null, null, null, null]}, "third": {"300 K": [0.0017, 0.017, 0.16, 1.5], "600 K": [0.0013, 0.013, 0.12, 1.1], "900 K": [0.00096, 0.0096, 0.095, 0.87]}}, "fermi_level_below_the_valence_band_top_eV": {"300 K": [-0.15, -0.09, -0.03, 0.06], "600 K": [-0.35, -0.23, -0.11, 0.02], "900 K": [-0.58, -0.4, -0.22, -0.03]}, "conductivity_mass_in_electron_masses": {"300 K": [3.0, 3.0, 3.1, 4.4], "600 K": [5.3, 5.3, 5.4, null], "900 K": [null, null, null, null]}, "seebeck_mass_in_electron_masses": {"300 K": [3.7, 3.7, 3.6, 2.9], "600 K": [3.0, 3.0, 3.0, 2.6], "900 K": [2.6, 2.6, 2.6, 2.4]}, "highest_power_factor_over_relaxation_time_1e10_W_per_m_K2_s": {"300 K": 7.7, "600 K": null, "900 K": null}, "doping_at_that_power_factor_per_cm3": {"300 K": 3e+20, "600 K": null, "900 K": null}, "seebeck_coefficient_at_that_power_factor_microvolt_per_K": {"300 K": 181, "600 K": null, "900 K": null}, "gap_of_these_bands_eV": 2.73}, "structure": {"cell": {"a": 6.719, "b": 16.122, "c": 11.445, "beta": 90.79}, "sites": [["Ge", "4e", 0.1576, 0.1527, 0.279], ["Ge", "4e", 0.1734, 0.6925, 0.7761], ["Ge", "4e", 0.329, 0.1516, 0.7208], ["Ge", "4e", 0.3399, 0.5026, 0.7045], ["S", "4e", 0.0731, 0.1691, 0.5998], ["S", "4e", 0.1686, 0.6772, 0.2133], ["S", "4e", 0.1763, 0.6091, 0.622], ["S", "4e", 0.2213, 0.0364, 0.3779], ["S", "4e", 0.2727, 0.1129, 0.1053], ["S", "4e", 0.3293, 0.2442, 0.8633], ["S", "4e", 0.3332, 0.0257, 0.8006], ["S", "4e", 0.4202, 0.6677, 0.9019]], "relaxed_in": "r²SCAN+rVV10", "starting_structure": "a measured one from the Crystallography Open Database"}, "ground_state": {"method": "r²SCAN+rVV10", "program": "dft", "energy_above_hull_meV_per_atom": 8, "magnetic_order": "none"}, "notes_on_the_results": {"notes": ["The bands have a gap of 2.73 eV, against a gap of 2.74 eV without spin–orbit coupling.", "The sums count the calculated bands' states within 1.2 eV of the band edges, with BoltzTraP2's limit on the Fermi function's argument (fd._FD_XMAX) set to 60. For the second set, our script finds the mean squared velocity at each energy in bins of 0.005 meV, on up to eight randomly shifted k-meshes.", "BoltzTraP2 interpolated the bands from 297 k-points that symmetry leaves distinct, and misses further points near the edges by about 2 meV. The crystal's lattice planes lie up to 16.1 Å apart, so each k-point near a band edge was put on a line of 16 across the zone, at right angles to those planes. As a check, the sums were repeated with lines of half as many, and with a Fourier series that is smoother from one line to the next, each time with other random shifts. That changes the given tables of Seebeck coefficients and conductivities by 5% or less, with a coefficient's size taken as at least 86 μV/K and at most 500. Any that it changes by over 5%, or doesn't give, is null, as is an axis's coefficient wherever its conductivity is. So is any mass or power factor that rests on one, or itself changes by over 10%, or whose best doping isn't settled.", "The remaining notes are on the crystal's structure and ground state.", "The crystal lies 8 meV per atom above another structure of this formula, a measured one (COD 1528803) in space group I-42d, whose strongest bonds, judged by their lengths, form a three-dimensional network."]}, "run_times": {"this_property": ["r²SCAN single point, 2 runs (48 atoms): 10 s (8 k-points) and 20 s (36 k-points) on 16 vCPUs (AMD EPYC).", "r²SCAN single point with band energies, 2 runs (48 atoms, 8 k-points): 15 s (bands at 15 k-points) and 27 s (bands at 37 k-points) on 16 vCPUs (AMD EPYC).", "r²SCAN+SOC single point with band energies, 2 runs (48 atoms, 8 k-points): 6 s (bands at 15 k-points) and 9 s (bands at 56 k-points) on one H100 GPU.", "r²SCAN+SOC single point with band energies, 4 runs (48 atoms, 8 k-points): from 3.2 min (bands at 44 k-points) to 9.9 min (bands at 71 k-points) on 16 vCPUs, summing to 26 min.", "BoltzTraP2, band interpolation and Boltzmann transport, 3 runs (48 atoms, 48 bands): from 22 s (153 irreducible k-points) to 34 s (297 irreducible k-points) on 4 vCPUs (AMD EPYC), summing to 82 s.", "Together these used 7.3 vCPU-hours and 14 s of an H100."]}}